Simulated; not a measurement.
{"formula": "Rb5BiO4F2", "space_group": "Amm2", "property": "refractive index and optical absorption", "method": {"name": "r²SCAN+rVV10 by independent particles, moved to HSE06's gap, without excitons, local fields, phonons or spin–orbit coupling", "program": "dft", "known_error": "In our tests on 54 crystals with direct gaps over 1.2 eV, it missed the refractive index measured below the gap by 3% on average, while Abbe numbers were about a quarter too high, and absorption near the edge was often only half the measured."}, "notes": ["If p, d or f levels of Bi form a band edge, spin–orbit coupling mixes them, which can brighten a weak or forbidden transition, though not one that parity forbids, and can shrink the spread between polarisations.", "The onsets share the error of HSE06's gap. In our tests on 150 semiconductors to which it gave 1 to 4 eV, HSE06 missed the measured gap by 0.3 eV on average, and was up to about 1 eV too narrow in ionic ones.", "The remaining notes are on the crystal's structure and ground state.", "The gap in r²SCAN+rVV10 is typically 20 to 30% too narrow, by our tests."], "structure": {"cell": {"a": 8.152, "b": 10.212, "c": 6.613}, "sites": [["Rb", "2a", 0, 0, 0], ["Rb", "8f", 0.2558, 0.1839, 0.4906], ["Bi", "2b", 0.5, 0, -0.0059], ["O", "4c", 0.3011, 0, 0.1715], ["O", "4e", 0.5, 0.1564, 0.8106], ["F", "4d", 0, 0.2149, 0.7539]], "relaxed_in": "r²SCAN+rVV10", "starting_structure": "a calculated one from the Alexandria database"}, "values": {"refractive_index_at_long_wavelengths": 1.64, "electronic_permittivity": 2.69, "refractive_index_at_589_nm": 1.68, "birefringence_at_long_wavelengths": 0.007, "birefringence_at_589_nm": 0.006, "abbe_number": 20, "onset_of_direct_absorption_at_1_per_μm_eV": 3.79, "onset_above_band_gap_eV": 0.07, "onset_of_direct_absorption_at_10_per_μm_eV": 4.07, "direct_absorption_at_589_nm_per_μm": 0, "efficiency_of_an_ideal_solar_cell_0.5_μm_thick_by_direct_absorption_percent": 0.3}, "ground_state": {"method": "r²SCAN+rVV10", "program": "dft", "energy_above_hull_meV_per_atom": 48, "magnetic_order": "none"}, "notes_on_the_results": {"notes": ["Every transition is moved up by 1.20 eV, which makes the least direct gap 3.72 eV, as in HSE06. That is also its band gap.", "The transition across r²SCAN+rVV10's least direct gap, at Γ, is weak: its Kane energy 2|p|²/m is 0.11 eV, as a mean over polarisations (0.34 along a, 0.00 along b and 0.00 along c). No transition at that point up to 3.0 eV higher has a mean Kane energy of 1 eV.", "Some polarisation reaches 1 per μm at 3.77 eV, and at 3.97 eV all of them do, a spread of 0.19 eV. By axis, it is first reached at 3.78 eV along a, 3.77 eV along b and 3.97 eV along c.", "Up to 11 eV, the mean ε₂, smoothed by 0.1 eV, has peaks of 2.8 at 4.5 eV, 2.5 at 6.6 eV, 1.5 at 8.3 eV and 1.8 at 10.2 eV."]}, "run_times": {"this_property": ["HSE06 single point with band energies (12 atoms, 45 k-points, bands at 6 k-points): 19 s on 16 vCPUs (Intel Xeon).", "r²SCAN+rVV10 single point with independent-particle optics (12 atoms, 60 k-points, 30-point k-mesh for the optics, 101 bands, k·p interpolation between the k-points): 37 s on 4 vCPUs (Intel Xeon).", "r²SCAN+rVV10 single point with independent-particle optics (12 atoms, 60 k-points, 1 k-point for the optics, 24 empty bands): 29 s on 4 vCPUs (Intel Xeon).", "Together these used 9.5 vCPU-minutes."]}}